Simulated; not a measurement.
{"step": "cyclo[C(CH3)CH(Si)CHCHCH]* → (MeCp)* + Si*", "abbreviations": {"MeCp": "methylcyclopentadienyl, C6H7"}, "face": "ScSi(010)", "about": "Part of a network of reactions for the thermal atomic layer deposition of ScSi on itself. The slab was cut from the crystal at rev-vdW-DF2's lattice (a = 3.975, b = 9.870, c = 3.658 Å), and is 7.6 Å thick, with its lowest 50% of atoms held and Sc and Si outermost. In rev-vdW-DF2 it had the lowest surface energy of 26 endings of 9 low-index faces that aren't polar, each in its smallest cell, at chemical potentials midway between those of the film's equilibria with its two neighbouring solids. In rev-vdW-DF2's tests of this slab with Cl, CO and an adatom, a finer k-mesh than the energies' moved an energy of adsorption by up to 0.01 eV (0.6%), a wider cell (where the site was the same) by 0.007 eV (0.3%), and more held layers by 0.02 eV (1.1%), where the percentages are of those energies' mean size. Its low work function can bring the program's warning of density in the vacuum, but 7.5 Å more vacuum moved the energies of HN(CH₃)₂, CH₃ and Br by at most 0.001 eV (0.1% of their binding).", "method": "Plane-wave PAW DFT in our DFT code. rev-vdW-DF2 made the structures and vibrations, from starts that learned potentials proposed, and r²SCAN+rVV10, optB88-vdW and RPBE are single points on those structures. optB88-vdW is close kin to rev-vdW-DF2, so their agreement shows little, and RPBE has no dispersion, so it binds large fragments too weakly. A star marks what is adsorbed. Each fragment is alone in its cell on a clean face, where a film that grows is crowded and rough. Energies are electronic, with no zero-point energy unless they say so. The slab is Sc32Si32, with its lowest 32 atoms held, in a cell of 1.16 nm² by 25 Å, with a dipole correction. Its k-mesh is 2×2 shifted for structures and 3×3 for energies, which are extrapolated from a Gaussian smearing of 0.2 eV. Each energy had a search for lower electronic states. rev-vdW-DF2's also tested for a magnet, and the other methods have spin only where it found one. Wavenumbers are with the slab held still, so by the reduced mass the stretch of a bond to one of its atoms is too low, by up to about half where that atom is much the lighter. Reactants and products are each at their lowest found, and apart, from runs that aren't among those timed here. Atoms count as bonded within 1.22 times the sum of their covalent radii plus 0.1 Å, and hollows of different stacking aren't told apart.", "search": "The learned potential PET-MAD began 18 scans and 40 guesses with the bonds half made, and refined the lowest, which it also tried at 24 other places. Another learned potential climbed from 32 copies of the lowest tops. DFT tried 3 of the lowest paths, and a lower one may exist. Moves between sites and conformers are taken to be faster than the step. One calculator jumped between all these structures, which is the likely cause of any warning on its trajectory's energy.", "known_errors": ["Against 15 barriers of small molecules on Ru, Rh, Ir and NiAl, derived from measurements (three are those of functionals that match molecular beams, one of them RPBE), the mean absolute error was 0.41 eV (46% of the mean size) in rev-vdW-DF2, 0.50 (55%) in r²SCAN+rVV10, 0.35 (39%) in optB88-vdW and 0.16 (18%) in RPBE. On average rev-vdW-DF2 put the 7 from the gas 0.56 eV (77%) too low, the 5 splittings on the surface 0.29 eV (31%) too low and the 3 recombinations 0.28 eV (22%) too high. In rev-vdW-DF2, 29 differences between them of over 0.2 eV (0.87 on average) were 58% off, and 86% had the right sign. So rev-vdW-DF2 missed our pass mark (0.2 eV and 25%, with differences under 50% off and 85% right in sign). RPBE met it. Trends between faces are barely tested. No measured case had a halogen, a precursor or a large ligand, or was on Mo or a silicide.", "A random 162 steps were searched again on PET-MAD alone, about three times as hard and from another seed. In rev-vdW-DF2 its top was over 0.1 eV lower (about 14% of a typical barrier) in 24, and that much higher in 11. Only 10 of the lower ones were converged saddles that lead to the products, and those were at most 0.5 eV lower.", "As a test of the program alone, VASP made r²SCAN+rVV10 single points on the same structures for 1099 steps of smaller fragments without spin. Its barriers differed from our DFT code's by a mean 0.004 eV (0.6% of their mean size), and by at most 0.03."], "outcome": "On the lowest proposed path DFT found no saddle, and its start relaxed straight to the products. The top is no stationary point: DFT relaxed it with its reacting coordinates held where PET-MAD's path was highest, and with springs on any other bond within the adsorbate that was about to part.", "top_above_the_reactants_eV": {"rev-vdW-DF2": 0.07, "r²SCAN+rVV10": 0.11, "optB88-vdW": 0.09, "RPBE": 0.16, "range": "0.09 eV, 84% of their mean size (0.04 eV without RPBE)"}, "reaction_energy_eV": {"rev-vdW-DF2": -1.51, "r²SCAN+rVV10": -1.66, "optB88-vdW": -1.53, "RPBE": -1.56, "range": "0.15 eV, 10% of their mean size (0.15 eV without RPBE)", "signs": "agree"}, "rates": {"about": "By transition-state theory, at kT/h over the highest in free energy of the top and the two sides, with no tunnelling, diffusion or count of equivalent paths. Where two fragments meet, a constant is per site, and is to be multiplied by both coverages. The adsorbate's atoms vibrate harmonically on a rigid slab, with imaginary modes and those under 50 cm⁻¹ raised to that, which understates the entropy of what is loosely bound.", "°C": [200, 300, 400], "forward": {"rev-vdW-DF2_zero_point_change_to_the_top_eV": -0.02, "rev-vdW-DF2_prefactor_over_the_top_at_300_°C_per_s": "1.3e+12", "log10_rate_constant_per_s": {"rev-vdW-DF2": [11.6, 11.7, 11.8], "r²SCAN+rVV10": [11.2, 11.4, 11.5], "optB88-vdW": [11.4, 11.6, 11.7], "RPBE": [10.6, 10.9, 11.1], "range": [1.0, 0.8, 0.7], "range_without_RPBE": [0.4, 0.3, 0.3]}}, "backward": {"rev-vdW-DF2_zero_point_change_to_the_top_eV": -0.05, "rev-vdW-DF2_prefactor_over_the_top_at_300_°C_per_s": "6.3e+12", "log10_rate_constant_per_s": {"rev-vdW-DF2": [-3.5, -0.6, 1.4], "r²SCAN+rVV10": [-5.6, -2.3, 0.0], "optB88-vdW": [-4.0, -1.0, 1.1], "RPBE": [-5.0, -1.9, 0.4], "range": [2.1, 1.7, 1.4], "range_without_RPBE": [2.1, 1.7, 1.4]}}}, "in_rev-vdW-DF2": {"apart": {"cyclo[C(CH3)CH(Si)CHCHCH]*": "C to 1 Sc; Si to 2 Sc and 1 Si", "(MeCp)*": "C to 1 Sc (×6)", "Si*": "Si to 4 Sc and 1 Si"}, "along_the_path": {"top": {"eV_against_the_top_on_the_structures_mesh": 0.0, "parting_C12–Si14_Å": 2.22, "bonded": "C to 1 Sc (×5); Si to 4 Sc and 1 Si"}, "after": {"eV_against_the_top_on_the_structures_mesh": -0.67, "parting_C12–Si14_Å": 3.18, "bonded": "C to 1 Sc (×5); Si to 4 Sc and 1 Si"}}, "at_the_top": {"bonds_to_the_slab_Å": {"C5–Sc(s)": [2.66], "C6–Sc(s)": [2.58], "C8–Sc(s)": [2.54], "C10–Sc(s)": [2.55], "C12–Sc(s)": [2.63], "Si14–Si(s)": [2.29], "Si14–Sc(s)": [2.79, 2.83, 3.09, 3.23]}, "own_bonds_Å": {"C1–C5": 1.49, "C5–C6": 1.4, "C6–C8": 1.44, "C8–C10": 1.39, "C5–C12": 1.46, "C10–C12": 1.46, "C12–Si14": 2.22}, "bader_charge_e": -1.19, "bader_charges_e": {"C1": 0.01, "C5": -0.1, "C6": -0.14, "C8": -0.13, "C10": -0.14, "C12": -0.35, "Si14": -0.41}, "work_function_eV": {"clean": 2.93, "with_it": 3.04}, "d_band_centre_of_the_bonded_atoms_when_clean_eV": 1.38, "largest_move_of_a_slab_atom_Å": 0.44, "wavenumbers_cm-1": "41i 59 89 121 147 171 201 206 240 286 300 326 567 588 614 718 750 758 815 843 908 943 981 990 1002 1067 1146 1201 1283 1329 1356 1397 1404 1444 1469 2808 2928 2968 2996 3085 3109 3141", "structure_Å": "C1 0.00 0.00 2.96; H2 -0.13 1.05 2.61; H3 0.87 -0.45 2.46; H4 0.24 0.10 4.03; C5 -1.25 -0.79 2.74; C6 -1.37 -2.18 2.59; H7 -0.53 -2.88 2.55; C8 -2.76 -2.53 2.63; H9 -3.14 -3.55 2.58; C10 -3.51 -1.36 2.76; H11 -4.59 -1.29 2.84; C12 -2.59 -0.22 2.83; H13 -2.79 0.51 3.62; Si14 -2.96 1.55 1.55; Sc(s) -2.46 -1.29 0.43; Si(s) -2.68 1.25 -0.70; Sc(s) -2.90 3.93 0.09; Sc(s) -0.08 1.36 0.09; Sc(s) -5.35 1.33 0.05"}}, "notes": ["Another path has a saddle in rev-vdW-DF2, at +0.25 eV from this top."], "run_times": ["a search for a fragment's poses with the learned potential PET-MAD (78 atoms): 678 s on 16 vCPUs (AMD EPYC).", "a search for a step's saddles with the learned potential PET-MAD (78 atoms): 906 s on 16 vCPUs (Intel Xeon).", "rev-vdW-DF2 search for a saddle and its ends in our DFT code, with the learned potential PET-MAD choosing the steps, 2 runs (78 atoms): 353 to 758 s each on 16 vCPUs (AMD EPYC, Intel Xeon).", "rev-vdW-DF2 relaxation of a slab in our DFT code (64 atoms): 66 s on 16 vCPUs (Intel Xeon).", "rev-vdW-DF2 single point on a slab in our DFT code, with a search for lower electronic states, 3 runs (64 to 78 atoms): 26 to 489 s each on 16 vCPUs (AMD EPYC, Intel Xeon).", "r²SCAN+rVV10 single point on a slab in our DFT code, with a search for lower electronic states, 2 runs (64 to 78 atoms): 99 to 177 s each on 16 vCPUs (AMD EPYC, Intel Xeon).", "optB88-vdW single point on a slab in our DFT code, with a search for lower electronic states, 2 runs (64 to 78 atoms): 34 to 90 s each on 16 vCPUs (AMD EPYC, Intel Xeon).", "RPBE single point on a slab in our DFT code, with a search for lower electronic states, 2 runs (64 to 78 atoms): 43 to 48 s each on 16 vCPUs (Intel Xeon).", "searches for saddles and their ends with a learned potential, and not DFT (78 atoms): 48 s on one shared H100.", "rev-vdW-DF2 force constants of an adsorbate by finite differences in our DFT code, 3 runs (78 atoms): 300 to 596 s each on 16 vCPUs (AMD EPYC, Intel Xeon)."]}